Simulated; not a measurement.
{"formula": "Li2SnSe3", "space_group": "Cc", "property": "surface energy and band edges", "of": {"face": "(1 0 0)", "terminations": ["half a plane of Li, with Se at 0.46 Å beneath it as cut", "half a plane of Li, with Se at 1.33 Å beneath it as cut"]}, "method": {"name": "r²SCAN+rVV10 on a slab", "program": "dft"}, "notes": ["The cut leaves half of one plane on each side, and a face that ends in a whole plane can have very different values.", "The cut breaks 10.6 Li–Se (2.51 to 2.67 Å) bonds per nm², for the two new faces together.", "The slab's two sides differ, so its energy and stress are their means, and any pair of numbers is in the order of the terminations.", "The slab is bare and stoichiometric. A learned potential (PET-OMat) chose its cut.", "The values leave out spin–orbit coupling.", "The remaining notes are on the crystal's structure and ground state.", "The gap in r²SCAN+rVV10 is typically 20 to 30% too narrow, by our tests."], "caution": "Some of these results are doubtful; see the notes after them.", "structure": {"cell": {"a": 12.522, "b": 7.21, "c": 7.826, "beta": 120.98}, "sites": [["Li", "4a", 0, 0.0658, 0], ["Li", "4a", 0.1739, 0.4123, 0.5264], ["Sn", "4a", 0.3172, 0.0852, -0.0068], ["Se", "4a", 0.1235, 0.0972, 0.3746], ["Se", "4a", 0.2921, 0.4174, 0.897], ["Se", "4a", 0.4575, 0.0797, 0.3828]], "relaxed_in": "r²SCAN+rVV10", "starting_structure": "a measured one from the Crystallography Open Database", "slab": {"atoms": 36, "thickness_A": 16.1, "surface_cell": {"a": 7.21, "b": 7.83, "gamma": 90.0}}}, "values": {"mean_surface_energy_J_per_m2": null, "ionisation_energy_eV": null, "electron_affinity_eV": null}, "ground_state": {"method": "r²SCAN+rVV10", "program": "dft", "energy_above_hull_meV_per_atom": 0, "magnetic_order": "none"}, "notes_on_the_results": {"notes": ["As cut, the slab seems to have an electric field inside, from a polar cut or from charge that passes between its sides, and it wasn't relaxed. Another termination of this face needn't have one. Such a field tilts a slab's levels, and makes its energy depend on its thickness. So its figures are unreliable, and none is given as a value."], "on_the_method": {"known_error": "None applies, since it gives no value."}}, "run_times": {"this_property": ["The learned potential PET-OMat, first guess at the structure, which DFT may not use (12 atoms): 10 s on 4 vCPUs (Intel Xeon).", "The learned potential PET-OMat, screening and relaxations of candidate slabs, 6 runs (at most 128 atoms): from 67 s (1 face) to 5.7 min (14 faces) on 16 vCPUs (AMD EPYC), summing to 12 min.", "r²SCAN+rVV10 single point, 37 runs: from 9 s (24 atoms, 24 k-points) to 4.2 min (72 atoms, 35 k-points, cell with vacuum) on 16 vCPUs, summing to 45 min.", "r²SCAN+rVV10 single point, 9 runs: from 17 s (12 atoms, 45 k-points) to 45 s (24 atoms, 30 k-points) on 4 vCPUs, summing to 3.5 min.", "r²SCAN+rVV10 relaxation in a fixed cell, 4 runs (9 k-points, cell with vacuum): from 26 s (24 atoms, 6 steps) to 61 s (36 atoms, 10 steps) on 16 vCPUs (AMD EPYC), summing to 2.5 min.", "r²SCAN+rVV10 single point with band energies, 2 runs (36 atoms, 9 k-points, bands at 20 k-points, cell with vacuum): 42 to 43 s each on 16 vCPUs (AMD EPYC).", "r²SCAN+rVV10 single point with band energies, 2 runs (12 atoms, bands at 1 k-point): 13 s (3×3×3 k-mesh) and 15 s (36 k-points) on 4 vCPUs (AMD EPYC).", "HSE06 single point, 3 runs: from 23 s (12 atoms, 36 k-points) to 36 s (24 atoms, 4 k-points, cell with vacuum) on 16 vCPUs (AMD EPYC), summing to 89 s.", "Together these used 17 vCPU-hours.", "These runs were for 13 cuts of its faces together."]}}